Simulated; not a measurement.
{"formula": "NiIr2Cu", "space_group": "P4mm", "property": "magnetic moments under pressure", "method": {"name": "r²SCAN, from cells of slightly less and more volume with the shape and atoms relaxed, at 0 K", "program": "dft", "known_error": "In our tests of r²SCAN on three strongly magnetic metals, the net moment's fall with pressure was within 12% of the measured one in two of them, but three times too small in YFe₂, and in 29 crystals whose d ln m/d ln V was 1 or more, another meta-GGA found no magnetic order in half, and typically differed by a factor of two in the rest."}, "notes": ["The values leave out spin–orbit coupling."], "caution": "The crystal's structure or ground state is in some doubt; see the notes after the results.", "structure": {"cell": {"a": 2.7, "c": 6.968}, "sites": [["Ni", "1a", 0, 0, 0], ["Ir", "1a", 0, 0, 0.488], ["Ir", "1b", 0.5, 0.5, 0.7534], ["Cu", "1b", 0.5, 0.5, 0.2271]], "relaxed_in": "r²SCAN", "starting_structure": "a calculated one from the Alexandria database"}, "values": {"log_moment_slope_with_log_volume": 13.6, "hydrostatic_bulk_modulus_GPa": 235}, "ground_state": {"method": "r²SCAN", "program": "dft", "energy_above_hull_meV_per_atom": 74, "magnetic_order": "ferromagnetic", "kind_of_order_is_decided_in_this_method": false}, "notes_on_the_results": {"notes": ["With 2% less and more volume (steps of 0.02 in ln V), and the shape and atoms relaxed, in the same magnetic order, the pressure changes by +5.03 and −4.38 GPa, which is a bulk modulus of 235 GPa. Each 1% of volume changes a by 0.16% and c by 0.67%.", "The integral of the spin density's size, which is 0.19 μB per atom, changes by −30.27% when squeezed and by +24.19% when stretched, so d ln m/d ln V is 13.61. The net moment changes by −0.170 and +0.170 μB per formula unit.", "The remaining notes are on the crystal's structure and ground state.", "The magnetic order is undecided, since the lowest states are too close to rank with confidence. DFT often gives a metal weak moments that the real one lacks, so this one's may not be real."]}, "run_times": {"this_property": ["r²SCAN relaxation in a fixed cell, 9 runs (4 atoms, 4,046 k-points, spin-polarised): from 18 s (2 steps) to 68 s (3 steps) on 16 vCPUs, summing to 6.9 min."]}}